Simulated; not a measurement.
{"series": "A free film of a compound in the phase polar orthorhombic (Pca2₁) with (111) faces, 5 layers of cations thick, with its lattice free, bare", "what_changes": "the compound", "about": "These values are gathered from the members' own records, and the series may have further members that aren't given here. A pair of members is compared in the methods that have both. The methods disagree on it if two put it in opposite orders, each by more than any stated margin, and it's otherwise too close to tell if one is within that margin. Signs are counted likewise. A percentage is null where the mean size is within the margin. Agreement between methods doesn't show that they're right.", "quantities": [{"quantity": "the film's energy over the compound's usual crystal, in meV per cation", "methods_and_checks": ["Single points, in VASP unless another code is named, on r²SCAN+rVV10 structures that the learned potential PET-MAD searched, at 0 K with static nuclei. One-shot HSE06 is HSE06's energy and levels on r²SCAN+rVV10's orbitals, without self-consistency. r²SCAN+rVV10's bare surface energies, as means over Wulff shapes, against 17 measured on oxides, nearly all by calorimetry on powders: 28% off on average (our mark is 25%), and 7 are too large in size; the changes between them are 79% off (mark 50%), and 37 of 49 go the right way. This missed our marks. The measurements disagree too: monoclinic ZrO2 has 3.45 J/m² by its heat of solution (Radha et al., 2009), and 1.93 by that of adsorbing water (Drazin and Castro, 2015). r²SCAN+rVV10's shifts of the outer atoms, against 18 from diffraction on TiO2, Al2O3, MgO and ZnO: 64% off on average (our mark is 40%), and 12 are too large in size; 16 of 18 have the right sign. This missed our marks. A search with twice the effort, from another seed, found a lower form, by over 0.02 J/m², in 0 of 40 bare films that keep their phase. The largest gain was 0.00 J/m², or 0% of their mean surface energy. The records give the forms so found, but a film with no such start may have missed as much."], "members": [{"member": "HfO2", "note": "Its faces have over 11 μC/cm² of uncancelled charge.", "r²SCAN+rVV10": 529.0, "r²SCAN": 476.8, "PBEsol": 449.7, "LDA": 494.8, "one-shot HSE06": 444.3}, {"member": "ZrO2", "note": "Its faces have over 11 μC/cm² of uncancelled charge.", "r²SCAN+rVV10": 479.6, "r²SCAN": 429.6, "PBEsol": 408.8, "LDA": 454.7, "one-shot HSE06": 405.6}, {"member": "Hf0.5Zr0.5O2", "note": "Its faces have over 11 μC/cm² of uncancelled charge.", "r²SCAN+rVV10": 499.9, "r²SCAN": 449.3, "PBEsol": 426.9, "LDA": 471.1, "one-shot HSE06": 422.1}], "agreement": {"margin": 3.0, "all methods": {"on_each_member's_sign": {"agree": 3, "disagree": 0}, "on_each_pair's_order": {"agree": 3, "disagree": 0}}, "r²SCAN against r²SCAN+rVV10": {"on_each_member's_sign": {"agree": 3, "disagree": 0}, "on_each_pair's_order": {"agree": 3, "disagree": 0}, "mean_difference": -50.9, "mean_absolute_difference_as_percent_of_the_mean_size": 10.1, "mean_absolute_difference_in_changes_between_members_as_percent_of_their_mean_size": 4.5}, "PBEsol against r²SCAN+rVV10": {"on_each_member's_sign": {"agree": 3, "disagree": 0}, "on_each_pair's_order": {"agree": 3, "disagree": 0}, "mean_difference": -74.4, "mean_absolute_difference_as_percent_of_the_mean_size": 14.8, "mean_absolute_difference_in_changes_between_members_as_percent_of_their_mean_size": 17.2}, "LDA against r²SCAN+rVV10": {"on_each_member's_sign": {"agree": 3, "disagree": 0}, "on_each_pair's_order": {"agree": 3, "disagree": 0}, "mean_difference": -29.3, "mean_absolute_difference_as_percent_of_the_mean_size": 5.8, "mean_absolute_difference_in_changes_between_members_as_percent_of_their_mean_size": 18.8}, "one-shot HSE06 against r²SCAN+rVV10": {"on_each_member's_sign": {"agree": 3, "disagree": 0}, "on_each_pair's_order": {"agree": 3, "disagree": 0}, "mean_difference": -78.8, "mean_absolute_difference_as_percent_of_the_mean_size": 15.7, "mean_absolute_difference_in_changes_between_members_as_percent_of_their_mean_size": 21.7}}}, {"quantity": "the film's gap, in eV", "methods_and_checks": ["Single points, in VASP unless another code is named, on r²SCAN+rVV10 structures that the learned potential PET-MAD searched, at 0 K with static nuclei. One-shot HSE06 is HSE06's energy and levels on r²SCAN+rVV10's orbitals, without self-consistency. The crystals' ionisation energies in HSE06, one-shot or self-consistent, against 9 from photoemission on oxides and GaN: 7% off on average (our mark is 10%), and 3 are too large in size; the changes between them are 71% off (mark 50%), and 24 of 27 go the right way. This missed our marks. A search with twice the effort, from another seed, found a lower form, by over 0.02 J/m², in 0 of 40 bare films that keep their phase. The largest gain was 0.00 J/m², or 0% of their mean surface energy. The records give the forms so found, but a film with no such start may have missed as much. One-shot gaps are wider than self-consistent ones by 10% in TiO2, 32% in CeO2, and within 5% of them in our other compounds that had both."], "members": [{"member": "HfO2", "note": "Its faces have over 11 μC/cm² of uncancelled charge.", "r²SCAN+rVV10": 2.85, "one-shot HSE06": 4.01}, {"member": "ZrO2", "note": "Its faces have over 11 μC/cm² of uncancelled charge.", "r²SCAN+rVV10": 2.87, "one-shot HSE06": 4.07}, {"member": "Hf0.5Zr0.5O2", "note": "Its faces have over 11 μC/cm² of uncancelled charge.", "r²SCAN+rVV10": 2.76, "one-shot HSE06": 3.98}], "agreement": {"margin": 0.05, "one-shot HSE06 against r²SCAN+rVV10": {"on_each_member's_sign": {"agree": 3, "disagree": 0}, "on_each_pair's_order": {"agree": 1, "disagree": 0, "too_close_to_tell": 2}, "mean_difference": 1.19, "mean_absolute_difference_as_percent_of_the_mean_size": 42.2, "mean_absolute_difference_in_changes_between_members_as_percent_of_their_mean_size": 54.5}}}, {"quantity": "the mean strain of the free lattice, in per cent", "methods_and_checks": ["Single points, in VASP unless another code is named, on r²SCAN+rVV10 structures that the learned potential PET-MAD searched, at 0 K with static nuclei. One-shot HSE06 is HSE06's energy and levels on r²SCAN+rVV10's orbitals, without self-consistency. It hasn't been checked against measurements. A search with twice the effort, from another seed, found a lower form, by over 0.02 J/m², in 0 of 40 bare films that keep their phase. The largest gain was 0.00 J/m², or 0% of their mean surface energy. The records give the forms so found, but a film with no such start may have missed as much."], "members": [{"member": "HfO2", "note": "Its faces have over 11 μC/cm² of uncancelled charge.", "r²SCAN+rVV10": -1.13}, {"member": "ZrO2", "note": "Its faces have over 11 μC/cm² of uncancelled charge.", "r²SCAN+rVV10": -1.12}, {"member": "Hf0.5Zr0.5O2", "note": "Its faces have over 11 μC/cm² of uncancelled charge.", "r²SCAN+rVV10": -1.15}]}, {"quantity": "the vacuum's level beside the polarisation's negative face, over that beside its positive one, in eV", "methods_and_checks": ["Single points, in VASP unless another code is named, on r²SCAN+rVV10 structures that the learned potential PET-MAD searched, at 0 K with static nuclei. One-shot HSE06 is HSE06's energy and levels on r²SCAN+rVV10's orbitals, without self-consistency. It hasn't been checked against measurements. A search with twice the effort, from another seed, found a lower form, by over 0.02 J/m², in 0 of 40 bare films that keep their phase. The largest gain was 0.00 J/m², or 0% of their mean surface energy. The records give the forms so found, but a film with no such start may have missed as much."], "members": [{"member": "HfO2", "note": "Its faces have over 11 μC/cm² of uncancelled charge.", "r²SCAN+rVV10": 2.4, "r²SCAN": 2.4, "PBEsol": 2.18, "LDA": 2.17}, {"member": "ZrO2", "note": "Its faces have over 11 μC/cm² of uncancelled charge.", "r²SCAN+rVV10": 1.57, "r²SCAN": 1.56, "PBEsol": 1.41, "LDA": 1.44}, {"member": "Hf0.5Zr0.5O2", "note": "Its faces have over 11 μC/cm² of uncancelled charge.", "r²SCAN+rVV10": 2.1, "r²SCAN": 2.1, "PBEsol": 1.91, "LDA": 1.92}], "agreement": {"margin": 0.05, "all methods": {"on_each_member's_sign": {"agree": 3, "disagree": 0}, "on_each_pair's_order": {"agree": 3, "disagree": 0}}, "r²SCAN against r²SCAN+rVV10": {"on_each_member's_sign": {"agree": 3, "disagree": 0}, "on_each_pair's_order": {"agree": 3, "disagree": 0}, "mean_difference": -0.00333, "mean_absolute_difference_as_percent_of_the_mean_size": 0.2, "mean_absolute_difference_in_changes_between_members_as_percent_of_their_mean_size": 1.2}, "PBEsol against r²SCAN+rVV10": {"on_each_member's_sign": {"agree": 3, "disagree": 0}, "on_each_pair's_order": {"agree": 3, "disagree": 0}, "mean_difference": -0.19, "mean_absolute_difference_as_percent_of_the_mean_size": 9.4, "mean_absolute_difference_in_changes_between_members_as_percent_of_their_mean_size": 7.2}, "LDA against r²SCAN+rVV10": {"on_each_member's_sign": {"agree": 3, "disagree": 0}, "on_each_pair's_order": {"agree": 3, "disagree": 0}, "mean_difference": -0.18, "mean_absolute_difference_as_percent_of_the_mean_size": 8.9, "mean_absolute_difference_in_changes_between_members_as_percent_of_their_mean_size": 12.0}}}, {"quantity": "the polar shift in the film's middle, as a percentage of the crystal's", "methods_and_checks": ["Single points, in VASP unless another code is named, on r²SCAN+rVV10 structures that the learned potential PET-MAD searched, at 0 K with static nuclei. One-shot HSE06 is HSE06's energy and levels on r²SCAN+rVV10's orbitals, without self-consistency. It hasn't been checked against measurements. A search with twice the effort, from another seed, found a lower form, by over 0.02 J/m², in 0 of 40 bare films that keep their phase. The largest gain was 0.00 J/m², or 0% of their mean surface energy. The records give the forms so found, but a film with no such start may have missed as much."], "members": [{"member": "HfO2", "note": "Its faces have over 11 μC/cm² of uncancelled charge.", "r²SCAN+rVV10": 76.0}, {"member": "ZrO2", "note": "Its faces have over 11 μC/cm² of uncancelled charge.", "r²SCAN+rVV10": 75.0}, {"member": "Hf0.5Zr0.5O2", "note": "Its faces have over 11 μC/cm² of uncancelled charge.", "r²SCAN+rVV10": 77.0}]}]}